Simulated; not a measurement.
{"formula": "Zr2O(PO4)2", "space_group": "C2/m", "property": "surface energy and band edges", "of": {"face": "(0 0 1)", "termination": "ZrO3, with OP at 0.45 Å beneath it as cut"}, "method": {"name": "r²SCAN on a slab, with HSE06 for the band edges that are marked so", "program": "dft", "known_error": "In our tests on ten faces, ionisation energies were on average 0.4 eV off in HSE06 and 0.8 in r²SCAN, and up to 1.1 and 1.7 too low (MgO), and seven faces' affinities 0.3 and 0.4 eV off on average, and up to 0.9 and 1.2; the surface energy is untested."}, "notes": ["The cut breaks 8.8 Zr–O (2.14 to 2.17 Å) bonds per nm², for the two new faces together.", "The slab is bare and stoichiometric. A learned potential (PET-OMat) chose its cut and starting positions, from which r²SCAN relaxed it, with its middle held. A reconstruction may have been missed.", "The remaining notes are on the crystal's structure and ground state.", "The gap in r²SCAN is typically 20 to 30% too narrow, by our tests."], "structure": {"cell": {"a": 13.786, "b": 6.624, "c": 10.148, "beta": 131.63}, "sites": [["Zr", "4i", 0.0569, 0, 0.4021], ["Zr", "4i", 0.3157, 0, 0.8643], ["P", "4i", 0.1702, 0, 0.0422], ["P", "4i", 0.4072, 0, 0.6648], ["O", "4i", 0.0341, 0, 0.8576], ["O", "4i", 0.1138, 0, 0.656], ["O", "4i", 0.2673, 0, 0.5972], ["O", "4i", 0.2727, 0, 0.0243], ["O", "4i", 0.4842, 0, 0.8661], ["O", "8j", 0.0701, 0.3116, 0.3953], ["O", "8j", 0.1851, 0.1892, 0.1409]], "relaxed_in": "r²SCAN", "starting_structure": "a calculated one from the Materials Project", "slab": {"atoms": 78, "thickness_A": 22.8, "surface_cell": {"a": 6.62, "b": 7.65, "gamma": 115.7}}}, "values": {"surface_energy_J_per_m2": 0.81, "ionisation_energy_eV": 6.72, "electron_affinity_eV": 1.84, "ionisation_energy_hse06_eV": 7.5, "electron_affinity_hse06_eV": 1.46, "gap_at_face_eV": 4.88, "tensile_surface_stress_averaged_over_directions_N_per_m": 0.8, "outer_atoms_move_out_from_slab_middle_A": {"O": {"least": -0.07, "greatest": 0.12}, "Zr": -0.31}}, "ground_state": {"method": "r²SCAN", "program": "dft", "energy_above_hull_meV_per_atom": 0, "magnetic_order": "none"}, "run_times": {"this_property": ["The learned potential PET-OMat, first guess at the structure, which DFT may not use (26 atoms): 15 s on 4 vCPUs (Intel Xeon).", "The learned potential PET-OMat, screening and relaxations of candidate slabs, 4 runs: from 3.6 min (at most 128 atoms, 1 face) to 12 min (at most 128 atoms, 13 faces) on 16 vCPUs, summing to 25 min.", "r²SCAN relaxation in a fixed cell (78 atoms, 6 k-points, cell with vacuum, 5 steps): 2.3 min on 4 vCPUs (Intel Xeon Platinum 8488C).", "r²SCAN single point, 3 runs: from 11 s (26 atoms, 4×4×4 k-mesh) to 78 s (78 atoms, 8 k-points, cell with vacuum) on 4 vCPUs, summing to 1.7 min.", "r²SCAN relaxation in a fixed cell, 5 runs (cell with vacuum): from 28 s (52 atoms, 9 k-points, 6 steps) to 47 s (104 atoms, 6 k-points, 6 steps) on 16 vCPUs (Intel Xeon), summing to 3.1 min.", "r²SCAN single point, 7 runs: from 14 s (26 atoms, 4×4×4 k-mesh) to 58 s (104 atoms, 8 k-points, cell with vacuum) on 16 vCPUs (Intel Xeon), summing to 3.3 min.", "r²SCAN single point, 2 runs (52 atoms, 4 k-points, cell with vacuum): 26 to 30 s each on 4 vCPUs (Intel Xeon).", "r²SCAN single point with band energies, 3 runs (cell with vacuum): from 63 s (78 atoms, 16 k-points, bands at 13 k-points) to 85 s (104 atoms, 8 k-points, bands at 14 k-points) on 16 vCPUs (Intel Xeon), summing to 3.6 min.", "r²SCAN single point with band energies, 2 runs (26 atoms, bands at 1 k-point): 11 s (18 k-points) and 14 s (24 k-points) on 4 vCPUs (Intel Xeon).", "HSE06 single point with band energies (26 atoms, 18 k-points, bands at 3 k-points): 23 s on 16 vCPUs (AMD EPYC).", "HSE06 single point, 3 runs (4 k-points, cell with vacuum): from 41 s (52 atoms) to 1.9 min (78 atoms) on 16 vCPUs (Intel Xeon), summing to 3.5 min.", "Together these used 11 vCPU-hours.", "These runs were for 3 cuts of its faces together."]}}